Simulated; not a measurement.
{"formula": "Cs3W2Cl9", "space_group": "P6_3/mmc", "property": "band gap and magnetic moments under pressure", "method": {"name": "r²SCAN+U+rVV10 (U = 3 eV on W), from cells of slightly less and more volume with the shape and atoms relaxed, at 0 K", "program": "dft", "known_error": "In our tests of r²SCAN on nine mostly stiff crystals without moments, the gap's dE/d ln V was on average 1.0 eV from the measured one and its dE/dP 7 meV per GPa, though a soft crystal's error per GPa can be many times that, and those tests say nothing of a magnet's slopes."}, "notes": ["The slopes leave out spin–orbit coupling, which can change them.", "The remaining notes are on the crystal's structure and ground state.", "The magnetic orders were compared without spin–orbit coupling, which is strong on W, and can change which is lowest.", "r²SCAN+U+rVV10 can choose the wrong magnetic order, or give one to a crystal that really has none."], "caution": "Some of these results are doubtful; see the notes after them.", "values": {"gap_slope_with_pressure_meV_per_GPa": -109, "gap_slope_with_log_volume_eV": 1.77, "least_direct_gap_slope_with_log_volume_eV": 0.88, "log_moment_slope_with_log_volume": 0.15, "hydrostatic_bulk_modulus_GPa": 16.2}, "structure": {"cell": {"a": 7.236, "c": 17.91}, "sites": [["Cs", "2b", 0, 0, 0.25], ["Cs", "4f", "1/3", "2/3", 0.0742], ["W", "4f", "1/3", "2/3", 0.6653], ["Cl", "6h", 0.5043, 0.0086, 0.25], ["Cl", "12k", 0.1733, 0.3466, 0.5906]], "relaxed_in": "r²SCAN+U+rVV10 (U = 3 eV on W)", "starting_structure": "a measured one from the Crystallography Open Database"}, "ground_state": {"method": "r²SCAN+U+rVV10", "program": "dft", "energy_above_hull_meV_per_atom": 0, "band_gap_eV": 3.99, "band_gap_with_spin_orbit_eV": 3.79, "magnetic_order": "antiferromagnetic"}, "notes_on_the_results": {"notes": ["With 2% less and more volume (steps of 0.02 in ln V), and the shape and atoms relaxed, in the same magnetic order, the pressure changes by +0.35 and −0.30 GPa, which is a bulk modulus of 16.2 GPa. Each 1% of volume changes a by 0.30% and c by 0.39%.", "The r²SCAN+U+rVV10 gap changes by −36 meV when squeezed and by +35 meV when stretched, so dE/d ln V is 1.77 eV and dE/dP is −109.3 meV per GPa.", "The least direct gap changes by −21 meV when squeezed and by +14 meV when stretched, so its dE/d ln V is 0.88 eV and its dE/dP is −54.2 meV per GPa.", "The integral of the spin density's size, which is 0.44 μB per atom, changes by −0.30% when squeezed and by +0.31% when stretched, so d ln m/d ln V is 0.15.", "A slope of under 1 eV in the volume is within the method's error, so even its sign is unsure.", "The remaining notes are on the crystal's structure and ground state.", "The lowest calculated mixture of competing phases rests on the fitted energy of W, with which that metal's compounds are usually off by 0.1 eV for each of its atoms, and seldom by over 0.3. Alloys and other metal-rich compounds of W are left out in r²SCAN+U+rVV10, and one of them might lower the mixture.", "A U works against bonds between atoms of Mo or W, and favours moments in their place. In this crystal, atoms of Mo or W have moments, and their polyhedra share edges or faces. Not all such neighbours really bond. But if these do, their moments, their couplings and the gap may be false, and a form with shorter bonds may be more stable.", "The ground state's band edges weren't searched for again with spin–orbit coupling, so its gap with that may be too wide.", "The gap in r²SCAN+U+rVV10 may be too narrow, but a U on Mo or W can also open a gap in a crystal that is really a metal."]}, "run_times": {"this_property": ["r²SCAN+U+rVV10 relaxation in a fixed cell, 6 runs (56 atoms, 45 k-points, spin-polarised): from 56 s (1 step) to 1.8 min (4 steps) on 16 vCPUs (AMD EPYC), summing to 8.7 min.", "r²SCAN+U+rVV10 single point with band energies, 3 runs (56 atoms, 45 k-points, spin-polarised): from 68 s (bands at 19 k-points) to 98 s (bands at 24 k-points) on 16 vCPUs (AMD EPYC), summing to 4.3 min.", "Together these used 3.5 vCPU-hours."]}}